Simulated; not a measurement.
{"step": "MoOCl4* → MoCl4* + O*", "covered_by": "C2H5*, 4 in the cell, or 3.6 a nm²", "face": "Mo(110)", "about": "Part of a network of reactions for the thermal atomic layer deposition of Mo on itself. The slab was cut from the crystal at rev-vdW-DF2's lattice (a = 3.149 Å), and is 6.7 Å thick, with its lowest 50% of atoms held. In rev-vdW-DF2's tests of this slab with Cl, CO and an adatom, a finer k-mesh than the energies' moved an energy of adsorption by up to 0.03 eV (1.5%), a wider cell (where the site was the same) by 0.02 eV (0.8%), and more held layers by 0.02 eV (0.9%), where the percentages are of those energies' mean size. ", "method": "Plane-wave PAW DFT in our DFT code. rev-vdW-DF2 made the structures and vibrations, from starts that learned potentials proposed, and r²SCAN+rVV10, optB88-vdW and RPBE are single points on those structures. optB88-vdW is close kin to rev-vdW-DF2, so their agreement shows little. RPBE has no dispersion, so it binds large fragments too weakly, to the slab and to each other. A star marks what is adsorbed. Energies are electronic, with no zero-point energy unless they say so. PET-MAD ran with D3 dispersion. The slab is Mo64, with its lowest 32 atoms held, in a cell of 1.12 nm² by 25 Å, with a dipole correction. Its k-mesh is 2×2 shifted for structures and 3×3 for energies, which are extrapolated from a Gaussian smearing of 0.2 eV. Each energy had a search for lower electronic states. rev-vdW-DF2's also tested for a magnet, and the other methods have spin only where it found one. In a bond or a structure the slab's atoms are marked (s) and the layer's (l), and z is from the slab's highest atom under the layer alone. Atoms count as bonded within 1.22 times the sum of their covalent radii plus 0.1 Å, and hollows of different stacking aren't told apart. Wavenumbers are with the slab held still, so by the reduced mass the stretch of a bond to one of its atoms is too low, by up to about half where that atom is much the lighter. The layer is held still too, so the stretch of a heavy atom's bond to one of its light atoms can be several times too low. The layer's copies are spectators, and whatever the equation names is added to them. Every structure has that same count, which stay whole on the slab but are arranged anew, and its energy is taken against the layer alone, as its own search arranged it, which needn't be the lowest way. What is added can squeeze the spectators into the rest of a small cell, which can cost more than on a wide face at this coverage. Only a metal atom that is added, bare or in a complex, may bond to spectators, and not if one of its ligands is their like. Any other bond to one counts as another species, and so as another step. Whether such a layer would form, or last at a process's temperature, isn't tested here. Each reactant and product is at its lowest found, in a cell of its own with the whole layer. But MoOCl4* was sought by landing the free molecule, so a lower form may lie behind a barrier. A path may pass through such a form, and the values still count from the given one.", "the_layer_alone_in_rev-vdW-DF2": {"copies_by_their_bonds": {"C to 1 Mo; C to 3 Mo; H to 1 Mo (×3)": 4}}, "search": "The learned potential PET-MAD began 18 scans and 40 guesses with the bonds half made, tried tops in 80 further arrangements of the spectators, and refined the lowest. DFT tried 4 of its lowest paths, and a lower one may exist. Moves between sites, of the spectators too, are taken to be faster than the step.", "known_errors": ["Against 15 barriers of small molecules on Ru, Rh, Ir and NiAl, derived from measurements (three are those of functionals that match molecular beams, one of them RPBE), the mean absolute error was 0.41 eV (46% of the mean size) in rev-vdW-DF2, 0.50 (55%) in r²SCAN+rVV10, 0.35 (39%) in optB88-vdW and 0.16 (18%) in RPBE. On average rev-vdW-DF2 put the 7 from the gas 0.56 eV (77%) too low, the 5 splittings on the surface 0.29 eV (31%) too low and the 3 recombinations 0.28 eV (22%) too high. In rev-vdW-DF2, 29 differences between them of over 0.2 eV (0.87 on average) were 58% off, and 86% had the right sign. So rev-vdW-DF2 missed our pass mark (0.2 eV and 25%, with differences under 50% off and 85% right in sign). RPBE met it. Trends between faces are barely tested. No measured case had a halogen, a precursor or a large ligand, or was on Mo or a silicide.", "In all 26 whole reactions that were checked against tabulated enthalpies (of metal halides, carbonyls and RuO₄), all four methods put the way from the gaseous precursor to the film too far uphill, by a mean 1.6 to 1.9 eV a molecule (47% to 57% of the mean size). Their spread doesn't show this error, and how it's shared among the steps is unknown.", "That check is of clean faces. Among spectators only two values were checked, water's binding among O on Ru and CO's barrier to burning among O on Rh (with 0.44 of a layer, against the measured 0.5), and the mean absolute error was 0.18 eV (20% of the mean size) in rev-vdW-DF2, 0.33 (37%) in r²SCAN+rVV10, 0.18 (21%) in optB88-vdW and 0.27 (30%) in RPBE. These are too few for a pass.", "A lower arrangement may exist. A fragment that is no step's reactant has seldom had such a start.", "Of 161 random states and tops on covered faces, a search twice as long from another seed found one lower by over 0.1 eV for 29 (18%), by 1.12 eV at most, and only a higher one for 25. It found one for 1 of the 2 that had none.", "In 14 random cases with no spin in the narrower cells, VASP's r²SCAN+rVV10 gave the saddles' heights over their two ends within 0.008 eV of this program's on average (1.0% of their mean size), and 0.04 eV at worst."], "outcome": "The top is a saddle that was converged on DFT's forces, with a negative curvature along its mode. DFT relaxations from its two sides gave the structures before and after it. Those could stop at 0.05 eV/Å, so either may be a shelf and no true minimum. The Mo–O distance is already 2.79 Å in the minimum before this saddle, which is past what counts as a bond. DFT also followed that first stretch, and its top lies 0.05 eV lower in rev-vdW-DF2, though that is no converged saddle.", "top_above_the_reactants_eV": {"covered": {"r²SCAN+rVV10": 0.43, "optB88-vdW": 0.5, "RPBE": 0.51}, "clean": {"rev-vdW-DF2": 0.16, "r²SCAN+rVV10": 0.18, "optB88-vdW": 0.12, "RPBE": 0.12}}, "top_above_the_free_molecule_eV": {"covered": {"rev-vdW-DF2": -5.07, "r²SCAN+rVV10": -5.8, "optB88-vdW": -5.22, "RPBE": -2.34, "range": "3.46 eV, 75% of their mean size (0.73 eV without RPBE)", "signs": "agree"}, "clean": {"rev-vdW-DF2": -5.92, "r²SCAN+rVV10": -6.61, "optB88-vdW": -5.86, "RPBE": -3.76}}, "rise_of_the_top_from_the_clean_face_eV": {"r²SCAN+rVV10": 0.81, "optB88-vdW": 0.65, "RPBE": 1.42, "signs": "agree"}, "entrance": "PET-MAD pressed the molecule through the layer onto the slab and lifted it off in several ways, and DFT relaxed only the highest point of the lowest one or two, with the height of its centre held and springs that keep its bonds from stretching far, which can raise it. A point whose layer then moved by over 0.8 Å is passed over, so the easiest way in may be lower. It lay 5.0 Å from the slab, and at -1.21 eV against the free molecule in rev-vdW-DF2. So no clear barrier over the gas was seen, but the potential may hide one further in.", "rates": {"about": "By transition-state theory, at kT/h over the highest in free energy of the top and the two sides, with no tunnelling, diffusion or count of equivalent paths. Where two fragments meet, a constant is per site, and is to be multiplied by both coverages. The adsorbate's atoms vibrate harmonically on a rigid slab, with imaginary modes and those under 50 cm⁻¹ raised to that, which understates the entropy of what is loosely bound. They leave out the layer's own vibrations and the entropy of its arrangements. The products apart have no energy here, so no rise to them is counted.", "°C": [200, 300, 400], "forward": {"rev-vdW-DF2_zero_point_change_to_the_top_eV": -0.01, "rev-vdW-DF2_prefactor_over_the_top_at_300_°C_per_s": "3.6e+12", "log10_rate_constant_per_s": {"rev-vdW-DF2": [6.9, 7.9, 8.6], "r²SCAN+rVV10": [8.1, 8.9, 9.5], "optB88-vdW": [7.4, 8.3, 9.0], "RPBE": [7.3, 8.2, 8.9], "range": [1.2, 1.0, 0.9], "range_without_RPBE": [1.2, 1.0, 0.9]}}, "from_the_gas": {"about": "Of an ideal gas that is trapped at every collision, and then either leaves or takes this step, on 15 sites a nm². It assumes a free way to where the path begins, which may be a ready hole in the layer, so the real chance may be orders of magnitude lower.", "collisions_per_site_and_s_at_10_Pa": [5100.0, 4600.0, 4300.0], "log10_chance_per_collision_if_the_way_in_is_free": {"rev-vdW-DF2": [0.0, 0.0, 0.0], "r²SCAN+rVV10": [0.0, 0.0, 0.0], "optB88-vdW": [0.0, 0.0, 0.0], "RPBE": [0.0, 0.0, 0.0], "range": [0.0, 0.0, 0.0], "range_without_RPBE": [0.0, 0.0, 0.0]}}}, "in_rev-vdW-DF2": {"apart": {"MoOCl4*": "Mo to 4 Mo; Cl to 1 Mo (×2); Cl to 2 Mo; O to 3 Mo", "MoCl4*": "Mo to 4 Mo; Cl to 1 Mo (×3); Cl to 2 Mo"}, "along_the_path": {"before": {"eV_against_the_top_on_the_structures_mesh": -0.05, "parting_Mo1–O6_Å": 2.79, "bonded": "Mo to 4 Mo; Cl to 1 Mo; Cl to 2 Mo (×2); O to 3 Mo"}, "top": {"eV_against_the_top_on_the_structures_mesh": 0.0, "parting_Mo1–O6_Å": 3.11, "bonded": "Mo to 4 Mo; Cl to 1 Mo; Cl to 2 Mo (×2); O to 3 Mo"}, "after": {"eV_against_the_top_on_the_structures_mesh": -0.05, "parting_Mo1–O6_Å": 3.31, "bonded": "Mo to 4 Mo; Cl to 1 Mo (×2); Cl to 2 Mo; O to 3 Mo"}}, "at_the_top": {"bonds_to_the_slab_Å": {"Mo1–Mo(s)": [2.68, 2.68, 2.76, 3.33], "Cl2–Mo(s)": [2.5], "Cl3–Mo(s)": [2.5, 2.84], "Cl5–Mo(s)": [2.56, 2.6], "O6–Mo(s)": [1.98, 2.06, 2.08]}, "own_bonds_Å": {"Mo1–Cl2": 2.47, "Mo1–Cl3": 2.45, "Mo1–Cl4": 2.35, "Mo1–Cl5": 2.54}, "bader_charge_e": -2.42, "bader_charges_e": {"Mo1": 0.95, "Cl2": -0.59, "Cl3": -0.56, "Cl4": -0.57, "Cl5": -0.59, "O6": -1.06}, "work_function_eV": {"the_layer_alone": 3.19, "with_it": 4.39}, "moment_of_the_cell_μB": 0.43, "wavenumbers_cm-1": "25i 66 74 104 114 131 145 159 190 199 206 222 240 256 333 350 423 537", "to_the_nearest_spectators_Å": ["Cl3–H(l) 2.47", "Cl2–H(l) 2.66", "Cl4–H(l) 2.91"], "structure_Å": "Mo1 0.00 0.00 2.06; Cl2 2.07 -1.26 2.53; Cl3 -1.47 -1.96 2.24; Cl4 -1.07 0.76 4.01; Cl5 1.09 2.29 2.10; O6 -2.96 0.11 1.13; Mo(s) -0.48 -1.71 -0.05; Mo(s) -1.45 0.90 -0.01; Mo(s) 2.14 -1.58 0.06; Mo(s) 1.28 0.98 -0.09; Mo(s) -3.18 -1.61 -0.01; Mo(s) 0.37 3.46 -0.11; Mo(s) -4.28 1.00 -0.06; H(l) -0.27 -4.11 1.98; H(l) 4.60 -1.18 3.35; H(l) -3.76 1.50 3.15"}}, "doubts": ["Some of these results are doubtful; see the notes after them."], "notes_on_the_results": {"doubts": ["In rev-vdW-DF2 1 of 5 starts of MoOCl4* didn't stay as they were. The lowest of those became MoCl4* + O*, 0.28 eV above the given state, which may be short-lived.", "On PET-MAD 9 of 56 starts of MoOCl4* broke up, so it may split where it reaches the slab, as most of those starts put it in a ready hole in the layer. Its state is only the lowest that stayed whole.", "In rev-vdW-DF2 2 of 4 starts of MoOCl4* on the clean face didn't stay as they were. The lowest of those became MoOCl2* + 2 Cl*, 1.17 eV below the given state, which may be short-lived.", "On PET-MAD 63 of 64 starts of MoOCl4* on the clean face broke up, so it may split as it lands. Its state is only the lowest that stayed whole.", "On PET-MAD 7 of 56 starts of MoCl4* broke up, so it may split where it reaches the slab, as most of those starts put it in a ready hole in the layer. Its state is only the lowest that stayed whole.", "In rev-vdW-DF2 4 of 5 starts of MoCl4* on the clean face didn't stay as they were. The lowest of those became MoCl2* + 2 Cl*, 0.98 eV below the given state, which may be short-lived.", "On PET-MAD 63 of 64 starts of MoCl4* on the clean face broke up, so it may split as it lands. Its state is only the lowest that stayed whole."]}, "run_times": ["a search for a fragment's layers with the learned potential PET-MAD (141 atoms): 2,968 s on 16 vCPUs (AMD EPYC).", "anneals by molecular dynamics, and relaxations with a learned potential, and not DFT (92 atoms): 131 s on one shared H100.", "relaxations with a learned potential, and not DFT (92 atoms): 2 s on one shared H100.", "rev-vdW-DF2 relaxation of a slab in our DFT code, 5 runs (92 atoms): 65 to 281 s each on 16 vCPUs (AMD EPYC).", "rev-vdW-DF2 single point on a slab in our DFT code, with a search for lower electronic states, 3 runs (92 to 98 atoms): 41 to 585 s each on 16 vCPUs (AMD EPYC).", "a search for a fragment's poses with the learned potential PET-MAD (70 atoms): 375 s on 16 vCPUs (AMD EPYC).", "a search for a step's saddles with the learned potential PET-MAD, 2 runs (70 to 98 atoms): 1,803 to 2,198 s each on 16 vCPUs (AMD EPYC).", "a search for a fragment's poses among spectators with the learned potential PET-MAD (98 atoms): 1,180 s on 16 vCPUs (AMD EPYC).", "rev-vdW-DF2 search for a saddle and its ends in our DFT code, with the learned potential PET-MAD choosing the steps, 2 runs (98 atoms): 534 to 4,500 s each on 16 vCPUs (AMD EPYC, Intel Xeon).", "r²SCAN+rVV10 single point on a slab in our DFT code, with a search for lower electronic states, 2 runs (92 to 98 atoms): 171 to 613 s each on 16 vCPUs (AMD EPYC).", "optB88-vdW single point on a slab in our DFT code, with a search for lower electronic states, 2 runs (92 to 98 atoms): 62 to 421 s each on 16 vCPUs (AMD EPYC).", "RPBE single point on a slab in our DFT code, with a search for lower electronic states, 2 runs (92 to 98 atoms): 38 to 466 s each on 16 vCPUs (AMD EPYC, Intel Xeon).", "rev-vdW-DF2 force constants of an adsorbate by finite differences in our DFT code (98 atoms): 727 s on 16 vCPUs (Intel Xeon)."]}